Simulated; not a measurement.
{"fragment": "Al(CH3)2", "formula": "AlC2H6", "face": "Co(0001)", "about": "Part of a network of reactions for the thermal atomic layer deposition of Co on itself. The slab was cut from the crystal at rev-vdW-DF2's lattice (a = 2.478, c = 4.003 Å), and is 6.0 Å thick, with its lowest 50% of atoms held. It's a magnet in rev-vdW-DF2, with up to 1.7 μB on an atom, and the learned potentials that proposed its structures take no spin. In rev-vdW-DF2's tests of this slab with Cl, CO and an adatom, a finer k-mesh than the energies' moved an energy of adsorption by up to 0.02 eV (1.2%), a wider cell (where the site was the same) by 0.01 eV (0.7%), and more held layers by 0.02 eV (0.9%), where the percentages are of those energies' mean size. r²SCAN+rVV10 makes the clean slab a stronger magnet than rev-vdW-DF2 does (1.80 μB an atom against 1.67), and can stand apart on it: counted from CH₄ and H₂, it puts a C atom 0.67 eV higher, against at most 0.13 on the pure metals without spin.", "method": "Plane-wave PAW DFT. rev-vdW-DF2 made the structures and vibrations, from starts that learned potentials proposed, and r²SCAN+rVV10, optB88-vdW and RPBE are single points on those structures. optB88-vdW is close kin to rev-vdW-DF2, so their agreement shows little, and RPBE has no dispersion, so it binds large fragments too weakly. A star marks what is adsorbed. Each fragment is alone in its cell on a clean face, where a film that grows is crowded and rough. Energies are electronic, with no zero-point energy unless they say so. The slab is Co64, with its lowest 32 atoms held, in a cell of 0.85 nm² by 22.5 Å, with a dipole correction. Its k-mesh is 2×2 shifted for structures and 3×3 shifted for energies, which are extrapolated from a Gaussian smearing of 0.2 eV. Each energy had a search for lower electronic states. rev-vdW-DF2's also tested for a magnet, and the other methods have spin only where it found one. Free molecules and solids were relaxed in rev-vdW-DF2 too, in cells and meshes of their own, and each method has one cutoff for them and the slab. Atoms count as bonded within 1.22 times the sum of their covalent radii plus 0.1 Å, and hollows of different stacking aren't told apart. Wavenumbers are with the slab held still, so by the reduced mass the stretch of a bond to one of its atoms is too low, by up to about half where that atom is much the lighter.", "search": "The learned potential PET-MAD relaxed 112 starts, which were made by docking it at random sites. It then tried 64 changes to the lowest. Another learned potential relaxed 144 more starts. DFT relaxed 5 of the proposed structures.", "known_errors": ["Against 9 binding energies of H, O and small molecules on Ru, Rh and Ir, derived from measurements, the mean absolute error was 0.33 eV (29% of the mean size) in rev-vdW-DF2, 0.49 (43%) in r²SCAN+rVV10, 0.33 (29%) in optB88-vdW and 0.29 (25%) in RPBE. In rev-vdW-DF2, all of them were too strong. RPBE's error is mostly that of NH₃ and two alkanes, which it binds too weakly or not at all. In rev-vdW-DF2, 7 differences between them of over 0.2 eV (0.61 on average) were 25% off, and 100% had the right sign. So rev-vdW-DF2 missed our pass mark (0.2 eV and 25%, with differences under 50% off and 85% right in sign). Trends between faces are barely tested. No measured case had a halogen, a precursor or a large ligand, or was on Mo or a compound.", "In all 26 whole reactions that were checked against tabulated enthalpies (of metal halides, carbonyls and RuO₄), all four methods put the way from the gaseous precursor to the film too far uphill, by a mean 1.6 to 1.9 eV a molecule (47% to 57% of the mean size). Their spread doesn't show this error, and how it's shared among the steps is unknown.", "A random 75 early fragments were searched again, about three times as hard and from another seed. In rev-vdW-DF2 that found a state over 0.1 eV lower (3% of a mean formation energy) in 6 of them, by at most 0.8 eV. The larger ones among them had had about 50 to 65 starts on PET-MAD, where later ones have 112."], "first_starts_that_became_something_else_on_PET-MAD": {"Al(CH3)* + CH3*": 101, "Al(CH3)* + CH* + 2 H*": 2, "Al* + 2 CH3*": 1, "Al(CH3)* + CH2* + H*": 1}, "formation_energy_eV": {"reaction": "Al(solid) + 2 CH4(g) → Al(CH3)2* + H2(g)", "rev-vdW-DF2": 0.09, "r²SCAN+rVV10": 0.08, "optB88-vdW": -0.05, "RPBE": 0.92, "range": "0.97 eV, 340% of their mean size (0.14 eV without RPBE)", "signs": "differ"}, "in_rev-vdW-DF2": {"bonded": "Al to 3 Co; C to 1 Co", "bonds_to_the_slab_Å": {"Al1–Co(s)": [2.47, 2.47, 2.48], "C2–Co(s)": [2.35]}, "own_bonds_Å": {"Al1–C2": 2.06, "C2–H3": 1.11, "C2–H4": 1.1, "C2–H5": 1.1, "Al1–C6": 1.96, "C6–H7": 1.1, "C6–H8": 1.1, "C6–H9": 1.1}, "bader_charge_e": 0.64, "bader_charges_e": {"Al1": 1.97, "C2": -0.69, "H3": 0.02, "H4": 0.02, "H5": 0.02, "C6": -0.71, "H7": 0.0, "H8": 0.0, "H9": 0.01}, "work_function_eV": {"clean": 5.21, "with_it": 4.71}, "d_band_centre_of_the_bonded_atoms_when_clean_eV": -1.39, "moment_of_the_cell_μB": {"clean": 106.89, "with_it": 106.02}, "largest_move_of_a_slab_atom_Å": 0.17, "wavenumbers_cm-1": "56 61 65 94 121 127 170 232 249 422 481 600 622 635 683 1140 1164 1351 1360 1390 1401 2832 2917 2929 2981 3000 3024", "structure_Å": "Al1 0.00 0.00 2.02; C2 -1.74 0.99 2.50; H3 -2.60 1.48 2.00; H4 -2.19 0.21 3.14; H5 -1.30 1.78 3.14; C6 0.89 -0.50 3.70; H7 1.12 0.39 4.30; H8 0.24 -1.16 4.30; H9 1.83 -1.04 3.51; Co(s) -0.17 -1.36 -0.03; Co(s) -1.43 0.82 0.17; Co(s) 1.09 0.82 -0.03"}, "run_times": ["a search for a fragment's poses with the learned potential PET-MAD (73 atoms): 782 s on 16 vCPUs (AMD EPYC).", "relaxations with a learned potential, and not DFT (73 atoms): 18 s on one shared H100.", "rev-vdW-DF2 relaxation of a slab, 6 runs (64 to 73 atoms): 82 to 1,042 s each on 16 vCPUs (AMD EPYC, Intel Xeon).", "rev-vdW-DF2 single point on a slab, with a search for lower electronic states, 3 runs (64 to 73 atoms): 138 to 294 s each on 16 vCPUs (AMD EPYC, Intel Xeon).", "r²SCAN+rVV10 single point on a slab, with a search for lower electronic states, 2 runs (64 to 73 atoms): 241 to 432 s each on 16 vCPUs (AMD EPYC).", "optB88-vdW single point on a slab, with a search for lower electronic states, 2 runs (64 to 73 atoms): 277 to 421 s each on 16 vCPUs (Intel Xeon).", "RPBE single point on a slab, with a search for lower electronic states, 2 runs (64 to 73 atoms): 124 to 182 s each on 16 vCPUs (AMD EPYC, Intel Xeon).", "rev-vdW-DF2 force constants of an adsorbate by finite differences in the DFT code, 2 runs (73 atoms): 643 to 1,086 s each on 16 vCPUs (AMD EPYC, Intel Xeon)."]}